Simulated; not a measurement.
{"formula": "NaLiHfF6", "space_group": "P-31c", "property": "orbital make-up of the electronic states", "method": {"name": "r²SCAN, with Löwdin's projections of the states", "program": "our DFT code", "known_error": "In our tests on 61 crystals, our DFT code and VASP agreed within 0.05 eV on a centre and 1 point on a share nine times in ten, but another choice of orbitals often changes a share by 10 to 60% of itself, and typically moves a centre by 0.1 eV, or by 0.3 for an early metal's d and 0.7 for a metal's p."}, "notes": ["Our DFT code projects the states on free atoms' orbitals, made orthogonal by Löwdin's method, and our own script averages over energy, so counts and shares are approximate.", "A shell's centre is the mean energy of the middle 80% of its filled states, over all its element's atoms, and its marks are the means around their 10% and 90% points. Its count includes its share of the bonds, so a formally empty shell has one too.", "What a shell has below the lowest energy that is counted, as in the 2s bands of N, O and F, is left out, so its count can be short.", "Energies are from the valence-band top, and states are counted down to −12 eV. A shell may have gaps between its marks, so its centre is a mean and needn't be a level. Weight in a distant band can pull a mark far out, and the centre too.", "The shares of the highest filled and the lowest empty state are means over any states that are degenerate with them. Those within 0.3 eV can differ, since a flatter band nearby can outweigh that state.", "The rest of the states lies in shells that aren't named, such as most elements' outer s, or in no orbital, as between the atoms. At the lowest empty state it is so large that the named shells are a poor description. Most metals' empty p shells aren't projected on, so their neighbours' counts and shares take in part of that weight.", "These states are calculated without spin–orbit coupling, which would split Hf 5d.", "The remaining notes are on the crystal's structure and ground state.", "The gap of a halide in r²SCAN is typically 25 to 35% too narrow, by our tests."], "structure": {"cell": {"a": 5.277, "c": 9.736}, "sites": [["Na", "2b", 0, 0, 0], ["Li", "2c", "1/3", "2/3", 0.25], ["Hf", "2d", "2/3", "1/3", 0.25], ["F", "12i", 0.0035, 0.3597, 0.6383]], "relaxed_in": "r²SCAN", "starting_structure": "a calculated one from the Alexandria database"}, "values": {"filled_shells": {"Hf 5d": {"electrons_per_atom": 1.4, "centre_eV": -2.12, "lower_mark_eV": -2.5, "upper_mark_eV": -1.3}, "F 2p": {"electrons_per_atom": 5.6, "centre_eV": -1.04, "lower_mark_eV": -2.4, "upper_mark_eV": -0.2}}, "shares_within_0.3_eV_of_the_valence_band_top_percent": {"F 2p": 99, "the rest": 1}, "shares_within_0.3_eV_of_the_conduction_band_bottom_percent": {"Hf 5d": 80, "F 2p": 14, "the rest": 5}, "shares_of_the_highest_filled_state_percent": {"F 2p": 99, "the rest": 1}, "shares_of_the_lowest_empty_state_percent": {"Hf 5d": 38, "F 2p": 7, "the rest": 55}}, "ground_state": {"method": "r²SCAN", "program": "our DFT code", "energy_above_hull_meV_per_atom": 35, "magnetic_order": "none"}, "run_times": {"this_property": ["Our DFT code, r²SCAN single point with density of states (18 atoms, 108 k-points, 864-point k-mesh for the density of states): 14 s on 16 vCPUs (Intel Xeon)."]}}